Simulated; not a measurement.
{"subject": "Diffusion of Cl in place of Sc, with one Sc vacancy, along the Σ5 (310)[001] symmetric tilt boundary of Al3Sc (L12)", "series": ["Vacancies, alone or with a guest, diffusing along the Σ5 (310)[001] symmetric tilt boundary of Al3Sc (L12), in which the moving element changes", "Diffusion of Cl in place of Sc, with one Sc vacancy, along grain boundaries of Al3Sc (L12), in which the boundary changes"], "method": "Plane-wave PAW r²SCAN, at a cutoff of 360 eV, with no spin–orbit coupling, zero-point energy, tunnelling or entropy. The periodic cell has 176 sites and one defect, 8.2 Å from its images. Its size is fixed, as are the atoms at its second boundary, 14.6 Å away. The perfect crystal's cell has 108 sites, and meshes that are about as dense. A learned potential proposed the defect's forms and the hops between them, some of several atoms at once, within about 4.5 Å of the boundary. An optimiser of ours then relaxed on r²SCAN's forces the forms that might be lowest, and the forms and saddles of the lowest routes, aiming at 0.03 eV/Å, on 4 k-points and with a Gaussian smearing of 0.25 eV. Those runs had no spin. It passed by those of the host's hops that the potential, corrected by the case's DFT results, put about 0.3 eV or more under their route's top. For some lesser hop it found only a path that stays under the route's top, and no saddle. Hops in which atoms pass from site to site in a ring round the cell, or that take an antisite about half its width from the rest of the defect, were left out. Each relaxed hop was traced from end to end, in steps that move no atom by more than about 1 Å, so a short one may have no points but its ends and its top. No frequencies were calculated. Each energy is a single point on 19 k-points, with a search for lower electronic states, extrapolated from a smearing of 0.15 eV. There the program solves a few k-points and interpolates to the rest, and the search's trials take a coarser mesh. The other methods are such single points on r²SCAN's deciding structures, on 19 k-points, scaled to their own volume of Al3Sc: PBEsol (390 eV, lengths × 0.9961) and RPBE (390 eV, lengths × 1.0128). Lengths, charges and moments are r²SCAN's. A route is a chain of hops that carries Cl on without end, at least partly along the named direction, and its migration barrier is its highest point over that defect's lowest form. A guest and its vacancy or extra atom travel together, within about half the cell's width, so routes on which they part are left out. Of the host's atoms only Sc was sent from site to site, so forms and routes with antisites weren't sought, though any that turned up count. They could raise or lower the barrier. Each migration barrier counts from the lowest state in its own cell, so where the boundary binds the mover it can have a higher one than the crystal and still carry more.", "known_errors": "In random cases without a gap, a second search, twice as hard and on another potential, changed the easiest direction's value by 0.03 eV on average (2% of the mean value), and by over 0.1 eV in 4 of 32, and the other direction's by 0.02 eV on average (1% of the mean value), and by over 0.1 eV in 3 of 32. In tests, mostly of metals' grain boundaries, a new search in a cell of about twice the area changed the easiest direction's value by 0.15 eV on average (8% of the mean value), and by over 0.1 eV in 7 of 12, and the other direction's by 0.13 eV on average (6% of the mean value), and by over 0.1 eV in 3 of 11. One ordered boundary or interface at 0 K isn't a real one, which is more disordered and has many routes. ", "lab_check": "Too few measurements could be compared to pass or fail our migration barriers in conducting compounds. The mean error of r²SCAN was 1.56 eV for 3 loosely measured activation energies of guests in films of TiN (205% of their size, with all of ours too high). Such measurements disagree widely, and a film may have open gaps between its grains.", "clean_boundary": {"method": "r²SCAN", "crystal": "L12", "sigma": 5, "disorientation_deg": 36.87, "energy_J_m2": 0.948, "excess_volume_A": 0.36, "work_of_separation_J_m2": 2.34, "roomiest_hole_radius_A": 2.33, "roomiest_hole_radius_in_the_bulk_A": 2.04, "repeat_in_coincidence_cells": 1, "found_by": "A search of 14,203 trials on interatomic potentials, ranked by the learned PET-MAD, varied the grains' slide, the boundary's number of atoms and its repeat, at the crystal's composition. r²SCAN relaxed the lowest candidates, and this is the lowest of those that ended soundly, or the simplest that ties with it."}, "doubts": ["At the boundary a lone Sc vacancy's lowest form has antisites in r²SCAN. Those weren't sought systematically beside the guest, so the pair may be only metastable, and its values don't compare with that vacancy's.", "Some of these results are doubtful; see the notes after them."], "in_the_perfect_crystal": [{"defect": "Cl in place of Sc, with one Sc vacancy", "searched": {"PET-MAD": {"starts": 17, "forms": 38, "paths": 162}, "r²SCAN": {"forms": 9, "paths": 5}}, "forms": [{"form": "A", "Cl": {"neighbours_A": {"Al": [2.83, 2.84, 2.84, 2.85, 2.85, 2.86, 2.86, 2.86, 2.86, 2.88, 2.88, 2.88]}, "next_atom_beyond_those_A": 4.11, "Voronoi_volume_A3": 16.5, "from_the_nearest_Sc_site_A": 0.03, "Bader_charge_e": -1.07}, "emptiest_Sc_site_before_it_was_emptied": {"neighbours_A": {"Al": [2.89, 2.89, 2.89, 2.89, 2.89, 2.89, 2.89, 2.89, 2.89, 2.89, 2.89, 2.89]}, "next_atom_beyond_those_A": 4.09, "Voronoi_volume_A3": 17.1}, "nearest_atom_to_that_site_now_A": 2.81, "Cl_to_that_A": 7.11, "over_the_lowest_form_eV": {"r²SCAN": 0.0}}, {"form": "B", "Cl": {"neighbours_A": {"Al": [2.78, 2.79, 2.79, 2.79, 2.8, 2.86, 2.87, 2.93, 2.94, 2.94, 2.94, 3.01]}, "next_atom_beyond_those_A": 4.01, "Voronoi_volume_A3": 16.7, "from_the_nearest_Sc_site_A": 0.17, "Bader_charge_e": -1.07}, "emptiest_Sc_site_before_it_was_emptied": {"neighbours_A": {"Al": [2.89, 2.89, 2.89, 2.89, 2.89, 2.89, 2.89, 2.89, 2.89, 2.89, 2.89, 2.89]}, "next_atom_beyond_those_A": 4.09, "Voronoi_volume_A3": 17.1}, "nearest_atom_to_that_site_now_A": 2.8, "Cl_to_that_A": 5.61, "over_the_lowest_form_eV": {"r²SCAN": 0.05}}, {"form": "C", "Cl": {"neighbours_A": {"Al": [2.44, 2.46, 2.84, 2.86], "Sc": [2.71]}, "next_atom_beyond_those_A": 3.18, "Voronoi_volume_A3": 21.0, "from_the_nearest_Sc_site_A": 1.86, "Bader_charge_e": -1.05}, "antisites": ["Al on Sc, 4.1 Å from the empty site"], "atoms_between_sites": ["Cl"], "element_of_the_empty_site": "Sc", "emptiest_Sc_site_before_it_was_emptied": {"neighbours_A": {"Al": [2.89, 2.89, 2.89, 2.89, 2.89, 2.89, 2.89, 2.89, 2.89, 2.89, 2.89, 2.89]}, "next_atom_beyond_those_A": 4.09, "Voronoi_volume_A3": 17.1}, "nearest_atom_to_that_site_now_A": 0.1, "Cl_to_that_A": 3.43, "host_atoms_well_off_their_sites": 1, "over_the_lowest_form_eV": {"r²SCAN": 0.08}}, {"form": "D", "Cl": {"neighbours_A": {"Sc": [2.41], "Al": [2.66, 2.67, 2.69, 2.95, 2.95, 3.02, 3.03, 3.09, 3.14, 3.15]}, "next_atom_beyond_those_A": 3.21, "Voronoi_volume_A3": 16.8, "from_the_nearest_Sc_site_A": 0.46, "Bader_charge_e": -1.07}, "antisites": ["Al on Sc, 5.8 Å from the empty site", "Sc on Al, 2.9 Å from the empty site"], "element_of_the_empty_site": "Sc", "emptiest_Sc_site_before_it_was_emptied": {"neighbours_A": {"Al": [2.89, 2.89, 2.89, 2.89, 2.89, 2.89, 2.89, 2.89, 2.89, 2.89, 2.89, 2.89]}, "next_atom_beyond_those_A": 4.09, "Voronoi_volume_A3": 17.1}, "nearest_atom_to_that_site_now_A": 0.11, "Cl_to_that_A": 3.64, "host_atoms_well_off_their_sites": 2, "over_the_lowest_form_eV": {"r²SCAN": 2.02}}], "main_hops": [{"hop": 1, "between_forms": ["D", "one that isn't listed"], "atoms_that_move_A": [["Cl", 3.03]], "Cl_at_the_top": {"neighbours_A": {"Al": [2.25, 2.37, 2.38], "Sc": [2.37]}, "next_atom_beyond_those_A": 3.38, "Voronoi_volume_A3": 20.1, "Bader_charge_e": -1.21}, "top_over_the_lowest_form_eV": {"r²SCAN": 2.45}}, {"hop": 2, "between_forms": ["one that isn't listed", "one that isn't listed"], "atoms_that_move_A": [["Sc", 2.77], ["Cl", 1.59]], "Cl_at_the_top": {"neighbours_A": {"Al": [2.4, 2.41], "Sc": [2.43]}, "next_atom_beyond_those_A": 2.74, "Voronoi_volume_A3": 17.8, "Bader_charge_e": -1.15}, "top_over_the_lowest_form_eV": {"r²SCAN": 2.46}}, {"hop": 3, "between_forms": ["C", "D"], "atoms_that_move_A": [["Sc", 2.71], ["Cl", 1.59]], "Cl_at_the_top": {"neighbours_A": {"Sc": [2.45], "Al": [2.48, 2.48]}, "next_atom_beyond_those_A": 2.84, "Voronoi_volume_A3": 17.5, "Bader_charge_e": -1.09}, "top_over_its_two_ends_eV": {"r²SCAN": [2.44, 0.5]}, "top_over_the_lowest_form_eV": {"r²SCAN": 2.52}}], "lowest_route_in_any_direction": {"hops_in_a_repeat": 16, "repeat_A": 4.09, "highest_hop": 3, "migration_barrier_eV": {"r²SCAN": 2.52, "PBEsol": 2.56, "RPBE": 2.34}}}], "at_the_boundary": [{"defect": "Cl in place of Sc, with one Sc vacancy", "searched": {"PET-MAD": {"starts": 80, "forms": 198, "paths": 563}, "r²SCAN": {"forms": 53, "paths": 19, "further_tops_looked_at": 14}}, "forms": [{"form": "A", "Cl": {"height_A": 1.43, "neighbours_A": {"Al": [2.37, 2.38]}, "next_atom_beyond_those_A": 3.05, "Voronoi_volume_A3": 23.5, "from_the_nearest_Sc_site_A": 1.17}, "emptiest_Sc_site_before_it_was_emptied": {"height_A": 3.66, "neighbours_A": {"Al": [2.85, 2.85, 2.85, 2.85, 2.86, 2.86, 2.88, 2.88, 2.89, 2.91, 2.91], "Sc": [3.39]}, "next_atom_beyond_those_A": 4.02, "Voronoi_volume_A3": 17.4}, "nearest_atom_to_that_site_now_A": 2.27, "Cl_to_that_A": 2.27, "over_the_lowest_form_eV": {"r²SCAN": 0.0}}, {"form": "B", "Cl": {"height_A": 1.19, "neighbours_A": {"Al": [2.26], "Sc": [2.58, 2.74]}, "next_atom_beyond_those_A": 3.05, "Voronoi_volume_A3": 21.6, "from_the_nearest_Sc_site_A": 2.11}, "antisites": ["Al on Sc, 5.3 Å from the empty site"], "atoms_between_sites": ["Cl"], "element_of_the_empty_site": "Sc", "emptiest_Sc_site_before_it_was_emptied": {"height_A": 0.42, "neighbours_A": {"Al": [2.96, 2.96, 3.0, 3.0, 3.01, 3.01, 3.11, 3.15, 3.15, 3.15, 3.26, 3.26], "Sc": [3.39, 3.42]}, "next_atom_beyond_those_A": 3.98, "Voronoi_volume_A3": 20.9}, "nearest_atom_to_that_site_now_A": 0.37, "Cl_to_that_A": 3.27, "host_atoms_well_off_their_sites": 1, "over_the_lowest_form_eV": {"r²SCAN": 0.08}}, {"form": "C", "Cl": {"height_A": 1.19, "neighbours_A": {"Sc": [2.55], "Al": [2.6, 2.61]}, "next_atom_beyond_those_A": 3.09, "Voronoi_volume_A3": 21.9, "from_the_nearest_Sc_site_A": 0.86}, "emptiest_Sc_site_before_it_was_emptied": {"height_A": 2.2, "neighbours_A": {"Al": [2.85, 2.85, 2.87, 2.87, 2.92, 2.92, 2.92, 2.95, 2.95, 2.95]}, "next_atom_beyond_those_A": 3.42, "Voronoi_volume_A3": 19.0}, "nearest_atom_to_that_site_now_A": 2.7, "Cl_to_that_A": 3.46, "over_the_lowest_form_eV": {"r²SCAN": 0.09}}, {"form": "D", "Cl": {"height_A": 0.59, "neighbours_A": {"Al": [2.31], "Sc": [2.61]}, "next_atom_beyond_those_A": 3.06, "Voronoi_volume_A3": 23.9, "from_the_nearest_Sc_site_A": 1.41}, "emptiest_Sc_site_before_it_was_emptied": {"height_A": 1.95, "neighbours_A": {"Al": [2.87, 2.87, 2.87, 2.87, 2.87, 2.89, 2.89, 2.89, 2.9, 2.9]}, "next_atom_beyond_those_A": 3.45, "Voronoi_volume_A3": 18.3}, "nearest_atom_to_that_site_now_A": 2.55, "Cl_to_that_A": 2.55, "over_the_lowest_form_eV": {"r²SCAN": 0.38}}, {"form": "E", "Cl": {"height_A": 0.09, "neighbours_A": {"Al": [2.38, 2.76], "Sc": [2.56]}, "next_atom_beyond_those_A": 3.15, "Voronoi_volume_A3": 23.4, "from_the_nearest_Sc_site_A": 1.33}, "antisites": ["Al on Sc, 3.2 Å from the empty site"], "atoms_between_sites": ["Cl"], "element_of_the_empty_site": "Al", "emptiest_Sc_site_before_it_was_emptied": {"height_A": 0.77, "neighbours_A": {"Al": [2.9, 2.9, 2.95, 2.95, 3.04, 3.05, 3.05, 3.06, 3.2, 3.2, 3.22, 3.49], "Sc": [3.45, 3.45]}, "next_atom_beyond_those_A": 4.05, "Voronoi_volume_A3": 20.9}, "nearest_atom_to_that_site_now_A": 0.54, "Cl_to_that_A": 3.58, "host_atoms_well_off_their_sites": 1, "over_the_lowest_form_eV": {"r²SCAN": 1.06}}, {"form": "F", "Cl": {"height_A": 2.64, "neighbours_A": {"Al": [2.47, 2.48, 2.76, 3.04, 3.04], "Sc": [2.49, 2.8]}, "next_atom_beyond_those_A": 3.53, "Voronoi_volume_A3": 18.6, "from_the_nearest_Sc_site_A": 1.62}, "emptiest_Sc_site_before_it_was_emptied": {"height_A": 0.77, "neighbours_A": {"Al": [2.9, 2.9, 2.95, 2.95, 3.04, 3.05, 3.05, 3.06, 3.2, 3.2, 3.22, 3.49], "Sc": [3.45, 3.45]}, "next_atom_beyond_those_A": 4.05, "Voronoi_volume_A3": 20.9}, "nearest_atom_to_that_site_now_A": 2.71, "Cl_to_that_A": 6.72, "over_the_lowest_form_eV": {"r²SCAN": 1.98}}, {"form": "G", "Cl": {"height_A": 1.21, "neighbours_A": {"Sc": [2.6], "Al": [2.77, 2.77, 2.89, 2.89, 2.89, 3.13, 3.14]}, "next_atom_beyond_those_A": 3.4, "Voronoi_volume_A3": 21.0, "from_the_nearest_Sc_site_A": 0.92}, "antisites": ["Al on Sc, 5.9 Å from the empty site", "Sc on Al, 3.1 Å from the empty site"], "atoms_between_sites": ["Cl"], "element_of_the_empty_site": "Sc", "emptiest_Sc_site_before_it_was_emptied": {"height_A": 0.77, "neighbours_A": {"Al": [2.9, 2.9, 2.95, 2.95, 3.04, 3.05, 3.05, 3.06, 3.2, 3.2, 3.22, 3.49], "Sc": [3.45, 3.45]}, "next_atom_beyond_those_A": 4.05, "Voronoi_volume_A3": 20.9}, "nearest_atom_to_that_site_now_A": 2.86, "Cl_to_that_A": 6.69, "host_atoms_well_off_their_sites": 2, "over_the_lowest_form_eV": {"r²SCAN": 3.32}}], "main_hops": [{"hop": 1, "between_forms": ["one that isn't listed", "D"], "atoms_that_move_A": [["Sc", 3.56], ["Cl", 1.18]], "Cl_at_the_top": {"height_A": 0.77, "neighbours_A": {"Al": [2.33, 2.77, 3.0], "Sc": [2.56, 2.96]}, "next_atom_beyond_those_A": 3.12, "Voronoi_volume_A3": 20.5}, "top_over_the_lowest_form_eV": {"r²SCAN": 2.46}}, {"hop": 2, "between_forms": ["D", "E"], "atoms_that_move_A": [["Sc", 3.5], ["Al", 2.68], ["Cl", 1.01]], "Cl_at_the_top": {"height_A": 0.63, "neighbours_A": {"Al": [2.35, 2.99, 3.15], "Sc": [2.7, 2.73]}, "next_atom_beyond_those_A": 3.3, "Voronoi_volume_A3": 22.6}, "top_over_its_two_ends_eV": {"r²SCAN": [2.11, 1.44]}, "top_over_the_lowest_form_eV": {"r²SCAN": 2.49}}, {"hop": 3, "between_forms": ["G", "F"], "atoms_that_move_A": [["Sc", 3.95], ["Al", 2.56], ["Cl", 1.44]], "Cl_at_the_top": {"height_A": 1.19, "neighbours_A": {"Sc": [2.42, 2.57], "Al": [2.65, 2.82, 2.96, 3.03, 3.1]}, "next_atom_beyond_those_A": 3.38, "Voronoi_volume_A3": 19.9}, "top_over_its_two_ends_eV": {"r²SCAN": [0.96, 2.3]}, "top_over_the_lowest_form_eV": {"r²SCAN": 4.28}}], "lowest_route_along_[001]": {"hops_in_a_repeat": 9, "repeat_A": {"[001]": 4.09, "[1-30]": 0.0}, "highest_hop": 2, "migration_barrier_eV": {"r²SCAN": 2.49, "PBEsol": 2.5, "RPBE": 2.27}}, "lowest_route_along_[1-30]": {"highest_hop": 3, "migration_barrier_eV": {"r²SCAN": 4.28, "PBEsol": 3.91, "RPBE": 3.79}}}], "result": {"in the perfect crystal": {"migration_barrier_eV": {"r²SCAN": 2.52, "PBEsol": 2.56, "RPBE": 2.34}}, "along [001]": {"migration_barrier_eV": {"r²SCAN": 2.49, "PBEsol": 2.5, "RPBE": 2.27}}, "along [1-30]": {"migration_barrier_eV": {"r²SCAN": 4.28, "PBEsol": 3.91, "RPBE": 3.79}}, "segregation_energy_eV_negative_if_bound": {"r²SCAN": -2.5, "PBEsol": -1.95, "RPBE": -1.97}, "easiest_top_over_the_lowest_state_in_the_perfect_crystal_eV": {"r²SCAN": -0.01, "PBEsol": 0.54, "RPBE": 0.3}, "easiest_direction_less_the_perfect_crystal_eV": {"r²SCAN": -0.02, "PBEsol": -0.06, "RPBE": -0.07}, "agreement": "In PBEsol and RPBE the migration barrier is lower along the boundary. In r²SCAN the difference is within 0.05 eV of zero. They span 0.05 eV, or 71% of the largest.", "with_the_segregation_energy_counted": {"about": "That difference plus the segregation energy is the change in the activation energy of the flux that this defect carries, while it's dilute and in equilibrium with the perfect crystal. A strongly bound one soon fills its sites, and then gains less. Another defect may carry more.", "easiest_direction_less_the_perfect_crystal_eV": {"r²SCAN": -2.52, "PBEsol": -2.02, "RPBE": -2.04}, "agreement": "The methods agree on the sign. In r²SCAN, PBEsol and RPBE that flux has a lower activation energy along the boundary. They span 0.50 eV, or 20% of the largest."}, "log10_rates": {"about": "The common logarithm of (kT/h) exp(−E/kT), per second, with that migration barrier as E. The prefactor is assumed, and entropies and correlation are left out, so it may be off by a few powers of ten. It's for a defect that is already there.", "at_100_C": {"easiest direction": {"r²SCAN": -20.7, "PBEsol": -20.9, "RPBE": -17.8, "spread": 3.1}, "perfect crystal": {"r²SCAN": -21.1, "PBEsol": -21.7, "RPBE": -18.7, "spread": 3.0}}, "at_400_C": {"easiest direction": {"r²SCAN": -5.5, "PBEsol": -5.6, "RPBE": -3.8, "spread": 1.8}, "perfect crystal": {"r²SCAN": -5.7, "PBEsol": -6.0, "RPBE": -4.4, "spread": 1.6}}}}, "structures": {"of": "Cl in place of Sc, with one Sc vacancy, at the boundary, relaxed in r²SCAN", "cell_A": [[8.1732, 0.0, 0.0], [4.0866, 12.923, 0.0], [0.0, 0.0, 29.1493]], "boundary_at_z_A": 14.57, "symbols": "Al Al Al Al Al Al Al Al Al Al Al Al Al Al Al Al Al Al Sc Sc Sc Sc Sc Sc Al Al Al Al Al Al Al Al Al Al Al Al Al Al Al Al Al Al Al Al Al Al Al Al Al Al Al Al Al Al Al Al Al Al Al Al Al Al Al Al Al Al Al Al Al Al Al Al Al Al Al Al Al Al Al Al Al Al Al Al Al Al Al Al Al Al Al Al Al Al Al Al Al Al Al Al Al Al Al Al Al Al Al Al Al Al Al Al Al Al Al Al Al Al Al Al Al Al Al Al Al Al Al Al Al Al Al Al Al Al Al Al Al Al Sc Sc Sc Sc Sc Sc Sc Sc Sc Sc Sc Sc Sc Sc Sc Sc Sc Sc Sc Sc Sc Sc Sc Sc Sc Sc Sc Sc Sc Sc Sc Sc Sc Sc Sc Sc Cl", "lowest_form_A": [[3.06, 8.68, 0.65], [3.06, 2.18, 0.86], [1.02, 6.67, 1.2], [1.02, 0.28, 1.24], [3.06, 4.71, 1.86], [3.06, 8.88, 27.26], [3.06, 2.26, 27.37], [3.06, 12.73, 28.6], [3.06, 6.12, 28.77], [7.15, 8.68, 0.65], [7.15, 2.18, 0.86], [5.11, 6.67, 1.2], [5.11, 0.28, 1.24], [7.15, 4.71, 1.86], [7.15, 8.88, 27.26], [7.15, 2.26, 27.37], [7.15, 12.73, 28.6], [7.15, 6.12, 28.77], [3.06, 11.27, 1.95], [1.02, 10.69, 28.38], [1.02, 3.98, 28.72], [7.15, 11.27, 1.95], [5.11, 10.69, 28.38], [5.11, 3.98, 28.72], [1.02, 9.31, 2.44], [1.02, 2.92, 2.5], [3.07, 0.91, 3.26], [1.02, 11.89, 3.86], [1.02, 5.42, 3.86], [3.06, 9.94, 4.5], [1.02, 8.01, 5.16], [1.03, 1.55, 5.15], [3.07, 6.07, 5.83], [1.03, 10.57, 6.46], [1.02, 4.14, 6.46], [3.06, 2.18, 7.1], [1.02, 0.23, 7.73], [1.03, 6.72, 7.77], [3.06, 11.19, 8.44], [1.08, 9.29, 9.12], [1.02, 2.82, 9.05], [3.06, 7.41, 9.85], [1.08, 11.84, 10.32], [1.02, 5.42, 10.36], [3.06, 3.4, 10.99], [1.02, 1.49, 11.62], [0.94, 7.96, 11.63], [3.06, 12.62, 12.2], [1.03, 3.97, 12.66], [1.0, 10.65, 12.76], [0.95, 0.13, 14.02], [1.05, 6.87, 14.21], [1.01, 4.26, 15.18], [1.04, 10.72, 15.44], [3.06, 6.21, 15.74], [3.06, 12.64, 15.87], [0.96, 8.24, 16.45], [3.06, 3.63, 16.97], [3.06, 10.08, 17.12], [1.01, 12.04, 17.84], [3.06, 1.04, 18.43], [3.06, 7.53, 18.38], [1.02, 3.0, 19.05], [3.06, 4.93, 19.7], [3.06, 11.39, 19.72], [1.02, 6.86, 20.37], [3.06, 2.35, 21.0], [3.06, 8.8, 21.04], [1.02, 10.74, 21.68], [3.06, 12.68, 22.31], [3.06, 6.22, 22.3], [1.02, 1.7, 22.94], [3.06, 3.65, 23.61], [3.06, 10.09, 23.64], [1.02, 5.58, 24.31], [3.07, 1.04, 24.88], [3.07, 7.47, 24.93], [1.02, 9.49, 25.59], [3.06, 11.41, 26.22], [3.07, 4.87, 26.34], [1.02, 0.45, 26.9], [5.11, 9.31, 2.44], [5.11, 2.92, 2.5], [7.15, 0.91, 3.26], [5.11, 11.89, 3.86], [5.11, 5.43, 3.86], [7.15, 9.94, 4.5], [5.11, 8.0, 5.16], [5.11, 1.55, 5.15], [7.15, 6.07, 5.82], [5.1, 10.57, 6.46], [5.11, 4.14, 6.46], [7.15, 2.19, 7.09], [5.11, 0.23, 7.73], [5.1, 6.72, 7.77], [7.15, 11.2, 8.39], [5.04, 9.28, 9.12], [5.1, 2.82, 9.05], [7.15, 7.32, 9.75], [5.04, 11.84, 10.32], [5.11, 5.42, 10.36], [7.15, 3.42, 10.99], [5.11, 1.49, 11.62], [5.18, 7.96, 11.63], [7.15, 12.5, 12.28], [5.1, 3.97, 12.66], [5.13, 10.65, 12.77], [5.18, 0.13, 14.02], [5.08, 6.87, 14.22], [5.12, 4.26, 15.19], [5.09, 10.72, 15.45], [7.15, 6.23, 15.74], [7.15, 12.64, 15.81], [5.18, 8.24, 16.45], [7.15, 3.62, 17.0], [7.15, 10.06, 17.11], [5.12, 12.04, 17.84], [7.15, 1.04, 18.42], [7.15, 7.52, 18.41], [5.11, 3.0, 19.05], [7.15, 4.93, 19.7], [7.15, 11.38, 19.74], [5.11, 6.86, 20.37], [7.15, 2.35, 21.0], [7.15, 8.79, 21.04], [5.11, 10.74, 21.68], [7.15, 12.67, 22.31], [7.15, 6.22, 22.31], [5.11, 1.7, 22.94], [7.15, 3.64, 23.61], [7.15, 10.09, 23.64], [5.11, 5.58, 24.31], [7.15, 1.04, 24.88], [7.15, 7.47, 24.93], [5.11, 9.49, 25.59], [7.15, 11.41, 26.22], [7.15, 4.87, 26.34], [5.11, 0.45, 26.9], [3.06, 7.35, 3.22], [3.07, 3.51, 4.53], [3.06, 12.53, 5.79], [3.06, 8.63, 7.12], [3.06, 4.77, 8.42], [3.06, 0.86, 9.65], [3.06, 5.94, 12.41], [3.06, 2.15, 13.77], [1.03, 1.67, 16.5], [1.02, 5.59, 17.76], [1.02, 9.43, 19.11], [1.02, 0.41, 20.37], [1.02, 4.28, 21.67], [1.02, 8.15, 22.99], [1.02, 12.04, 24.25], [1.02, 2.98, 25.48], [1.02, 6.9, 26.94], [7.15, 7.35, 3.22], [7.15, 3.51, 4.53], [7.15, 12.51, 5.81], [7.15, 8.64, 7.12], [7.15, 4.76, 8.4], [7.15, 0.89, 9.62], [7.15, 9.94, 10.94], [7.15, 5.93, 12.43], [7.15, 2.25, 13.81], [7.15, 8.97, 14.15], [5.1, 1.67, 16.5], [5.1, 5.59, 17.76], [5.1, 9.44, 19.11], [5.11, 0.41, 20.37], [5.11, 4.29, 21.67], [5.11, 8.15, 22.99], [5.11, 12.04, 24.25], [5.11, 2.98, 25.48], [5.11, 6.9, 26.94], [3.06, 9.54, 13.14]], "top_of_the_easiest_route_A": [[3.06, 8.68, 0.65], [3.06, 2.18, 0.86], [1.02, 6.67, 1.2], [1.02, 0.28, 1.24], [3.06, 4.71, 1.86], [3.06, 8.88, 27.26], [3.06, 2.26, 27.37], [3.06, 12.73, 28.6], [3.06, 6.12, 28.77], [7.15, 8.68, 0.65], [7.15, 2.18, 0.86], [5.11, 6.67, 1.2], [5.11, 0.28, 1.24], [7.15, 4.71, 1.86], [7.15, 8.88, 27.26], [7.15, 2.26, 27.37], [7.15, 12.73, 28.6], [7.15, 6.12, 28.77], [3.06, 11.27, 1.95], [1.02, 10.69, 28.38], [1.02, 3.98, 28.72], [7.15, 11.27, 1.95], [5.11, 10.69, 28.38], [5.11, 3.98, 28.72], [1.02, 9.3, 2.43], [1.02, 2.92, 2.5], [3.06, 0.91, 3.25], [1.02, 11.89, 3.84], [1.02, 5.41, 3.85], [3.06, 9.93, 4.48], [1.02, 7.98, 5.15], [1.02, 1.55, 5.14], [3.06, 6.05, 5.82], [1.01, 10.56, 6.41], [1.01, 4.12, 6.47], [3.06, 2.18, 7.1], [1.01, 0.24, 7.7], [1.01, 6.67, 7.77], [3.06, 11.2, 8.33], [1.01, 9.25, 9.01], [1.0, 2.81, 9.07], [3.06, 7.3, 9.76], [1.02, 11.85, 10.24], [0.98, 5.37, 10.43], [3.04, 3.36, 11.09], [0.97, 1.45, 11.69], [1.0, 8.04, 11.68], [3.06, 12.44, 12.22], [1.0, 3.83, 12.78], [1.04, 10.67, 12.75], [1.08, -0.02, 13.93], [1.01, 7.18, 14.14], [0.66, 4.83, 15.1], [1.04, 10.81, 15.43], [2.98, 6.33, 15.78], [3.07, 12.56, 15.8], [1.11, 8.33, 16.5], [3.01, 3.74, 17.23], [3.07, 10.11, 17.15], [1.04, 12.08, 17.82], [3.06, 1.07, 18.38], [3.07, 7.55, 18.47], [1.08, 2.99, 19.02], [3.08, 4.99, 19.77], [3.09, 11.42, 19.72], [1.03, 6.89, 20.43], [3.07, 2.35, 21.0], [3.08, 8.82, 21.08], [1.03, 10.76, 21.7], [3.08, 12.69, 22.3], [3.08, 6.23, 22.34], [1.03, 1.71, 22.94], [3.08, 3.65, 23.62], [3.07, 10.1, 23.66], [1.03, 5.58, 24.33], [3.07, 1.04, 24.87], [3.07, 7.47, 24.95], [1.02, 9.5, 25.6], [3.07, 11.41, 26.23], [3.07, 4.87, 26.34], [1.02, 0.46, 26.9], [5.11, 9.3, 2.43], [5.11, 2.91, 2.5], [7.15, 0.91, 3.25], [5.1, 11.89, 3.84], [5.1, 5.41, 3.85], [7.15, 9.93, 4.48], [5.1, 7.98, 5.14], [5.1, 1.55, 5.14], [7.14, 6.05, 5.82], [5.1, 10.56, 6.41], [5.1, 4.12, 6.47], [7.14, 2.18, 7.09], [5.1, 0.23, 7.7], [5.1, 6.67, 7.77], [7.14, 11.2, 8.33], [5.1, 9.24, 9.02], [5.1, 2.8, 9.05], [7.13, 7.29, 9.78], [5.1, 11.84, 10.25], [5.1, 5.37, 10.45], [7.11, 3.36, 11.06], [5.1, 1.46, 11.57], [5.09, 8.01, 11.79], [7.18, 12.44, 12.25], [5.07, 3.81, 12.81], [5.08, 10.62, 12.69], [5.2, 0.34, 13.97], [5.06, 6.85, 14.27], [6.01, 4.41, 15.11], [5.12, 10.76, 15.5], [7.16, 6.72, 15.84], [7.17, 12.57, 15.79], [5.04, 8.31, 16.48], [7.19, 3.67, 17.32], [7.17, 10.04, 17.11], [5.15, 12.09, 17.81], [7.25, 1.08, 18.28], [7.16, 7.56, 18.51], [5.08, 3.02, 19.05], [7.16, 4.97, 19.76], [7.17, 11.42, 19.73], [5.12, 6.88, 20.42], [7.17, 2.37, 20.98], [7.16, 8.82, 21.08], [5.12, 10.76, 21.7], [7.17, 12.69, 22.31], [7.16, 6.23, 22.35], [5.12, 1.71, 22.94], [7.16, 3.65, 23.62], [7.16, 10.11, 23.66], [5.11, 5.58, 24.33], [7.16, 1.05, 24.88], [7.16, 7.47, 24.95], [5.11, 9.5, 25.6], [7.16, 11.41, 26.23], [7.16, 4.87, 26.34], [5.11, 0.46, 26.9], [3.06, 7.34, 3.22], [3.06, 3.5, 4.53], [3.06, 12.52, 5.77], [3.06, 8.6, 7.1], [3.05, 4.74, 8.45], [3.04, 0.84, 9.63], [3.05, 9.9, 10.86], [3.0, 6.01, 12.41], [3.11, 9.07, 14.18], [1.02, 5.67, 17.85], [1.03, 9.47, 19.16], [1.03, 0.41, 20.37], [1.03, 4.3, 21.7], [1.03, 8.17, 23.02], [1.03, 12.06, 24.26], [1.03, 2.98, 25.49], [1.02, 6.91, 26.95], [7.15, 7.34, 3.22], [7.15, 3.5, 4.53], [7.14, 12.52, 5.77], [7.14, 8.61, 7.1], [7.13, 4.74, 8.42], [7.15, 0.84, 9.61], [7.15, 9.92, 10.87], [7.15, 5.96, 12.53], [8.32, 2.16, 15.22], [7.1, 9.15, 14.16], [5.11, 1.8, 16.44], [5.12, 5.65, 17.76], [5.12, 9.45, 19.16], [5.14, 0.42, 20.36], [5.12, 4.29, 21.69], [5.12, 8.17, 23.02], [5.11, 12.06, 24.25], [5.11, 2.98, 25.5], [5.11, 6.91, 26.95], [2.84, 2.56, 15.2]]}, "notes_on_the_results": {"doubts": ["For Cl in place of Sc, with one Sc vacancy, at the boundary: its route along [001] passes a form with an atom on another element's site, and such routes weren't sought systematically.", "For Cl in place of Sc, with one Sc vacancy, at the boundary: its route along [1-30] passes a form with an atom on another element's site, and such routes weren't sought systematically.", "For Cl in place of Sc, with one Sc vacancy, at the boundary: its highest hop along [001] moves 3 atoms at once, by 7.2 Å in all, in a cell only 8.2 Å wide, so its barrier may depend on that width.", "For Cl in place of Sc, with one Sc vacancy, at the boundary: its highest hop along [1-30] moves 3 atoms at once, by 8.0 Å in all, in a cell only 8.2 Å wide, so its barrier may depend on that width.", "For Cl in place of Sc, with one Sc vacancy, in the perfect crystal: its route in any direction passes a form with an atom on another element's site, and such routes weren't sought systematically.", "In the perfect crystal a lone Sc vacancy's lowest route passes through antisites in r²SCAN. Those weren't sought systematically beside the guest, so the guest's barrier may be too high, and its values don't compare with that vacancy's."]}, "run_times": ["search for forms and paths on the learned potential PET-MAD (175 atoms): 10,888 s on 16 vCPUs (AMD EPYC).", "r²SCAN relaxations of forms, paths and saddles in the DFT code, 15 runs (175 atoms): 18 to 145 s each on one H100.", "force constants on the learned potential PET-MAD, from which DFT's optimiser starts, 14 runs (175 atoms): 56 to 451 s each on 8 vCPUs (AMD EPYC, Intel Xeon).", "search for forms and paths on the learned potential PET-MAD, 15 runs (107 to 175 atoms): 8 to 2,872 s each on 8 vCPUs (AMD EPYC, Intel Xeon).", "r²SCAN single point, with a search for lower electronic states, in the DFT code, 10 runs (175 atoms): 34 to 50 s each on one H100.", "PBEsol stresses of the perfect crystal, for its lattice, in the DFT code (4 atoms): 5 s on 16 vCPUs (AMD EPYC).", "PBEsol single point, with a search for lower electronic states, in the DFT code, 4 runs (175 atoms): 22 to 34 s each on one H100.", "RPBE stresses of the perfect crystal, for its lattice, in the DFT code (4 atoms): 5 s on 16 vCPUs (AMD EPYC).", "RPBE single point, with a search for lower electronic states, in the DFT code, 4 runs (175 atoms): 22 to 24 s each on one H100.", "r²SCAN single point, with a search for lower electronic states, in the DFT code (176 atoms): 498 s on 16 vCPUs (Intel Xeon).", "PBEsol single point, with a search for lower electronic states, in the DFT code (176 atoms): 448 s on 16 vCPUs (AMD EPYC).", "RPBE single point, with a search for lower electronic states, in the DFT code (176 atoms): 256 s on 16 vCPUs (AMD EPYC).", "r²SCAN relaxations of forms, paths and saddles in the DFT code, 10 runs (107 atoms): 114 to 957 s each on 8 vCPUs (AMD EPYC 9755).", "r²SCAN single point, with a search for lower electronic states, in the DFT code, 8 runs (107 to 108 atoms): 233 to 323 s each on 8 vCPUs (AMD EPYC 9755, Intel Xeon).", "PBEsol single point, with a search for lower electronic states, in the DFT code, 5 runs (107 to 108 atoms): 114 to 143 s each on 8 vCPUs (AMD EPYC, AMD EPYC 9755).", "RPBE single point, with a search for lower electronic states, in the DFT code, 5 runs (107 to 108 atoms): 113 to 188 s each on 8 vCPUs (AMD EPYC, AMD EPYC 9755)."]}